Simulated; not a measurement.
{"formula": "AgPd(IO3)3", "space_group": "P-1", "property": "electric field gradients and quadrupole couplings", "method": {"name": "r²SCAN", "program": "dft", "known_error": "In our tests on 74 crystals, 83 quadrupole couplings of various elements lay typically 10% from the measured ones, and within 25% four times in five, though small ones can be far off."}, "notes": ["The gradients are for atoms at rest. Vzz is the tensor's principal value of largest size. A coupling is the size of eQVzz/h, for the isotope's tabulated quadrupole moment Q (Stone, IAEA, INDC(NDS)-0833, 2021). A site's number counts its element's sites in the structure's order.", "Spin–orbit coupling is left out, which can move the gradients at and beside I. In our tests it moved some heavy elements' by next to nothing, and Bi's in Bi₂Se₃ by over half.", "The remaining notes are on the crystal's structure and ground state.", "r²SCAN puts Cu's and Ag's filled d levels too high, so such a compound's gap is typically 0.8 to 1.5 eV too narrow, and can close."], "caution": "Some of these results are doubtful; see the notes after them.", "values": {"sites": {"Ag": {"Vzz_1e21_V_per_m2": 6.77, "asymmetry": 0.63}, "Pd1": {"Vzz_1e21_V_per_m2": null}, "Pd2": {"Vzz_1e21_V_per_m2": null}, "I1": {"Vzz_1e21_V_per_m2": -53.0, "asymmetry": 0.29, "Vzz_axis": "at 55° to its shortest bond (to O)", "isotope": "127I", "quadrupole_coupling_size_MHz": 881, "highest_NQR_line_MHz": 260}, "I2": {"Vzz_1e21_V_per_m2": -52.0, "asymmetry": 0.19, "Vzz_axis": "at 50° to its shortest bond (to O)", "isotope": "127I", "quadrupole_coupling_size_MHz": 865, "highest_NQR_line_MHz": 258}, "I3": {"Vzz_1e21_V_per_m2": -53.8, "asymmetry": 0.17, "Vzz_axis": "at 54° to its shortest bond (to O)", "isotope": "127I", "quadrupole_coupling_size_MHz": 894, "highest_NQR_line_MHz": 267}, "O1": {"Vzz_1e21_V_per_m2": 13.0, "asymmetry": 0.58, "isotope": "17O", "quadrupole_coupling_size_MHz": 8.03, "highest_NQR_line_MHz": 2.28}, "O2": {"Vzz_1e21_V_per_m2": 12.5, "asymmetry": 0.59, "isotope": "17O", "quadrupole_coupling_size_MHz": 7.72, "highest_NQR_line_MHz": 2.19}, "O3": {"Vzz_1e21_V_per_m2": 13.4, "asymmetry": 0.67, "isotope": "17O", "quadrupole_coupling_size_MHz": 8.32, "highest_NQR_line_MHz": 2.32}, "O4": {"Vzz_1e21_V_per_m2": 15.4, "asymmetry": 0.06, "isotope": "17O", "quadrupole_coupling_size_MHz": 9.51, "highest_NQR_line_MHz": 2.85}, "O5": {"Vzz_1e21_V_per_m2": 12.1, "asymmetry": 0.84, "isotope": "17O", "quadrupole_coupling_size_MHz": 7.46, "highest_NQR_line_MHz": 2.03}, "O6": {"Vzz_1e21_V_per_m2": 15.9, "asymmetry": 0.25, "isotope": "17O", "quadrupole_coupling_size_MHz": 9.86, "highest_NQR_line_MHz": 2.92}, "O7": {"Vzz_1e21_V_per_m2": 14.4, "asymmetry": 0.07, "isotope": "17O", "quadrupole_coupling_size_MHz": 8.93, "highest_NQR_line_MHz": 2.68}, "O8": {"Vzz_1e21_V_per_m2": 14.9, "asymmetry": 0.32, "isotope": "17O", "quadrupole_coupling_size_MHz": 9.21, "highest_NQR_line_MHz": 2.71}, "O9": {"Vzz_1e21_V_per_m2": 15.2, "asymmetry": 0.24, "isotope": "17O", "quadrupole_coupling_size_MHz": 9.43, "highest_NQR_line_MHz": 2.8}}}, "structure": {"cell": {"a": 7.385, "b": 8.078, "c": 8.519, "alpha": 63.18, "beta": 76.7, "gamma": 82.74}, "sites": [["Ag", "2i", 0.3085, 0.164, 0.1635], ["Pd", "1a", 0, 0, 0], ["Pd", "1b", 0, 0, 0.5], ["I", "2i", 0.2588, 0.6448, 0.7632], ["I", "2i", 0.2815, 0.2054, 0.5992], ["I", "2i", 0.3045, 0.7114, 0.2145], ["O", "2i", 0.0817, 0.2222, 0.7703], ["O", "2i", 0.107, 0.861, 0.7236], ["O", "2i", 0.137, 0.2272, 0.438], ["O", "2i", 0.2198, 0.56, 0.0018], ["O", "2i", 0.2724, 0.9329, 0.014], ["O", "2i", 0.3253, 0.4466, 0.5065], ["O", "2i", 0.3319, 0.828, 0.3469], ["O", "2i", 0.4512, 0.3282, 0.8649], ["O", "2i", 0.4781, 0.764, 0.6874]], "relaxed_in": "r²SCAN", "starting_structure": "a measured one from the Crystallography Open Database"}, "ground_state": {"method": "r²SCAN", "program": "dft", "energy_above_hull_meV_per_atom": 6, "magnetic_order": "none"}, "notes_on_the_results": {"notes": ["In 10²¹ V/m², Vzz comes out as −24.2 (asymmetry 0.05) at Pd1 and −22.1 (asymmetry 0.03) at Pd2. That isn't given as a value, since it's what is left of large parts that cancel, on which our codes have disagreed.", "By Löwdin's projections, I1's p orbital along the axis of Vzz holds 1.17 electrons, and the two across it 0.85 each on average; I2's p orbital along the axis of Vzz holds 1.13 electrons, and the two across it 0.86 each on average; I3's p orbital along the axis of Vzz holds 1.14 electrons, and the two across it 0.85 each on average. These counts move charge from anions to cations, so they compare only between sites with like neighbours, and to about 0.03 electron. In our tests such counts followed large changes of a gradient, but not always those of about 10%.", "Where the asymmetry is near 1, Vzz's sign and axis say little."]}, "run_times": {"this_property": ["r²SCAN single point with electric field gradients (28 atoms, 100 k-points): 26 s on 16 vCPUs (AMD EPYC).", "r²SCAN single point (28 atoms, 100 k-points): 34 s on 16 vCPUs (AMD EPYC).", "Together these used 16 vCPU-minutes."]}}